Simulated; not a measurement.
{"formula": "Mg2FeIr5B2", "space_group": "P4/mbm", "property": "surface energy and work function", "of": {"face": "(1 1 0)", "termination": "half a plane of Fe, with MgIr2 at 0.96 Å beneath it as cut"}, "method": {"name": "r²SCAN on a slab", "program": "dft", "known_error": "In our r²SCAN tests on four faces of Fe and Ni, work functions were 0.25 to 1.0 eV too low, and Fe's mean surface energy matched measurement; other magnets' are untested."}, "notes": ["The slab was started in the crystal's magnetic order, and no other was tried at the face.", "The surface stress is rough: in our test on one face of a metal, it went from 0.8 to 1.9 N/m with the mesh and the thickness.", "The moments are sizes, for each element's outermost atoms, however deep those lie. Each is within a sphere whose radius is about 0.4 of its atom's shortest bond, so a change in that bond at the face changes the value by that alone.", "The cut leaves half of one plane on each side, and a face that ends in a whole plane can have very different values.", "The cut breaks 20.7 Fe–Ir (2.57 Å), 20.7 Mg–Ir (2.80 Å), 10.3 Ir–Ir (3.00 Å) and 5.2 Mg–B (2.62 Å) bonds per nm², for the two new faces together.", "The slab is bare and stoichiometric. A learned potential (PET-OMat) chose its cut and starting positions, from which r²SCAN relaxed it. A reconstruction may have been missed, and no other thickness was tried.", "The values leave out spin–orbit coupling.", "The remaining notes are on the crystal's structure and ground state.", "r²SCAN can give a metal moments that are too large, or that the real one lacks, and can choose the wrong order."], "caution": "Some of these results are doubtful; see the notes after them.", "values": {"surface_energy_J_per_m2": 2.24, "work_function_eV": 4.32, "tensile_surface_stress_averaged_over_directions_N_per_m": 2.4, "outer_atoms_move_out_from_slab_middle_A": {"Fe": -0.1}, "moment_within_spheres_of_topmost_atoms_μB": {"Fe": 3.39}, "their_moment_within_spheres_in_the_crystal_μB": {"Fe": 3.26}}, "structure": {"cell": {"a": 9.375, "c": 2.919}, "sites": [["Mg", "4g", 0.1766, 0.6766, 0], ["Fe", "2a", 0, 0, 0], ["Ir", "2c", 0, 0.5, 0.5], ["Ir", "8j", 0.0711, 0.2141, 0.5], ["B", "4g", 0.3742, 0.8742, 0]], "relaxed_in": "r²SCAN", "starting_structure": "a calculated one from the Materials Project", "slab": {"atoms": 40, "thickness_A": 13.3, "surface_cell": {"a": 2.92, "b": 13.26, "gamma": 90.0}}}, "ground_state": {"method": "r²SCAN", "program": "dft", "energy_above_hull_meV_per_atom": 0, "magnetic_order": "antiferromagnetic"}, "notes_on_the_results": {"notes": ["The final run, on a finer mesh than the relaxation's, leaves forces of up to 0.09 eV/Å, so the moves are rough.", "Another cut of this face gives 2.29 J/m², as the mean of its two sides."]}, "run_times": {"this_property": ["The learned potential PET-OMat, first guess at the structure, which DFT may not use (40 atoms): 13 s on 4 vCPUs (AMD EPYC).", "The learned potential PET-OMat, screening and relaxations of candidate slabs, 3 runs (at most 96 atoms): from 76 s (1 face) to 3.6 min (3 faces) on 16 vCPUs (AMD EPYC), summing to 6.3 min.", "r²SCAN relaxation in a fixed cell (80 atoms, 26 k-points, spin-polarised, cell with vacuum, 4 steps): 15 s on one H100 GPU.", "r²SCAN relaxation in a fixed cell, 4 runs (spin-polarised, cell with vacuum, 5 steps): from 69 s (40 atoms, 39 k-points) to 22 min (80 atoms, 26 k-points) on 16 vCPUs, summing to 50 min.", "r²SCAN single point, 2 runs (spin-polarised): 7 s (40 atoms, 475 k-points) and 15 s (80 atoms, 57 k-points, cell with vacuum) on one H100 GPU.", "r²SCAN single point, 5 runs (spin-polarised): from 97 s (40 atoms, 399 k-points) to 25 min (80 atoms, 38 k-points, cell with vacuum) on 16 vCPUs, summing to 43 min.", "r²SCAN single point, 2 runs (40 atoms, 95 k-points, spin-polarised, cell with vacuum): 8.7 to 13 min each on 4 vCPUs (Intel Xeon).", "r²SCAN relaxation in a fixed cell (40 atoms, 39 k-points, spin-polarised, cell with vacuum, 6 steps): 4.2 min on 16 vCPUs (Intel Xeon).", "Together these used 29 vCPU-hours and 37 s of an H100.", "These runs were for 6 cuts of its faces together."]}}